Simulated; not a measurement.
{"formula": "La0.875Y0.125ScO3", "space_group": "Pnma", "property": "random alloy", "of": {"alloy": "La1-xYxScO3", "x": 0.125}, "method": {"name": "r²SCAN on a special quasirandom cell of 120 atoms, at 0 K and without the entropy of mixing; the gap is HSE06's without spin–orbit coupling, self-consistent on one k-point, plus what a dense mesh adds in the end members, and with degenerate band edges averaged", "program": "The DFT code, and icet 4.0 for the arrangement", "known_error": "In our tests on crystals other than halides to which it gave 4 to 6 eV, HSE06 missed 14 measured band gaps by 0.4 eV on average, nearly always too narrow, and 28 edges of absorption by as much, either way."}, "notes": ["A point with no name holds a band edge of an end member, and in the alloy may lie on a valley's slope.", "In our tests two codes' mixing energies differed by up to 1.3 meV per atom, which here would be 0.06 eV in the interaction parameter.", "The cell holds only 3 Y atoms, so it is a rough stand-in for a random alloy, above all for the bowing.", "Coordinates of k are in the reciprocal axes of the conventional cell."], "caution": "Some of these results are doubtful; see the notes after them.", "structure": {"cell": {"a": 5.788, "b": 8.075, "c": 5.648}, "sites": [[{"La": 0.875, "Y": 0.125}, "4c", 0.0464, 0.25, 0.4875], ["Sc", "4a", 0, 0, 0], ["O", "4c", 0.4647, 0.25, 0.6021], ["O", "8d", 0.2035, 0.5545, 0.7033]], "relaxed_in": "r²SCAN", "starting_structure": "one between the relaxed LaScO3 and YScO3, both begun in the structure of LaScO3, which is a measured one from the Crystallography Open Database"}, "values": {"band_gap_eV": 5.88, "band_gap_with_spin_orbit_eV": 5.87, "gap_type": null, "valence_top_at": "Γ", "conduction_bottom_at": "Γ", "gaps_to_the_conduction_edge_at_other_points_eV": {"near k = (0.05, 0.04, 0.25)": 5.98, "zone-boundary point k = (0.5, 0, 0.5)": 6.26}, "bowing_at_this_x_eV": 0.3, "end_members_gaps_in_this_structure_eV": {"LaScO3": 5.85, "YScO3": 6.33}, "mixing_energy_meV_per_atom": 5.2, "interaction_parameter_eV_per_shared_site": 0.237, "formation_energy_eV_per_atom": -3.83, "density_g_per_cm3": 5.68, "volume_Å3_per_atom": 13.2, "volume_above_vegards_law_percent": 0.1}, "ground_state": {"method": "r²SCAN", "program": "dft", "energy_above_hull_meV_per_atom": 7}, "notes_on_the_results": {"notes": ["The direct and indirect gaps are too close to tell which is the smaller.", "The structure is the supercell's average, in LaScO3's symmetry, and the atoms lie up to 0.19 Å from its sites. A learned potential took the relaxation's first steps, and DFT finished it.", "The formation energy is relative to double hcp La, hcp Y (ferromagnetic in r²SCAN, unlike the real metal; the moments lower that metal by about 40 meV per Y atom), hcp Sc (ferromagnetic in r²SCAN, unlike the real metal; the moments lower that metal by about 40 meV per Sc atom) and O₂ molecules."]}, "run_times": {"this_property": ["r²SCAN single point, 2 runs (20 atoms): 14 s (36 k-points, spin-polarised) and 15 s (150 k-points) on 4 vCPUs (AMD EPYC).", "r²SCAN relaxation (20 atoms, 36 k-points, 5 steps): 15 s on 4 vCPUs (AMD EPYC).", "r²SCAN single point with band energies (20 atoms, 36 k-points, bands at 72 k-points): 9 s on 16 vCPUs (AMD EPYC).", "r²SCAN single point with band energies, 2 runs (20 atoms, 36 k-points): 11 s (bands at 15 k-points) and 14 s (bands at 19 k-points) on 4 vCPUs (AMD EPYC).", "The learned potential PET-MAD, first guess at the structure, which DFT may not use (20 atoms): 13 s on 4 vCPUs (Intel Xeon).", "r²SCAN single point, 5 runs (20 atoms): from 13 s (48 k-points) to 20 s (36 k-points, spin-polarised) on 4 vCPUs (AMD EPYC), summing to 86 s.", "r²SCAN relaxation, 2 runs (20 atoms): 15 s (24 k-points, 5 steps) and 17 s (36 k-points, 4 steps) on 4 vCPUs (AMD EPYC).", "r²SCAN relaxation (120 atoms, 2×2×2 k-mesh, 4 steps): 61 s on 16 vCPUs (AMD EPYC).", "r²SCAN single point with band energies, 2 runs: 6 s (20 atoms, 36 k-points, bands at 70 k-points) and 51 s (120 atoms, 1 k-point, bands at 7 k-points) on 16 vCPUs (AMD EPYC).", "r²SCAN single point with band energies, 3 runs (20 atoms, bands at 4 k-points): from 4 s (6 k-points) to 9 s (36 k-points) on 4 vCPUs (AMD EPYC), summing to 17 s.", "The learned potential PET-MAD, relaxations of the shaken end members, with the choice of their supercell (120 atoms): 41 s on 4 vCPUs (Intel Xeon).", "HSE06 single point with band energies, 4 runs (20 atoms, bands at 4 k-points): from 13 s (24 k-points) to 23 s (6 k-points) on 16 vCPUs (AMD EPYC), summing to 73 s.", "icet and the learned potential PET-MAD, search for a special quasirandom structure, and its relaxation to start DFT from (120 atoms): 38 s on 4 vCPUs (Intel Xeon).", "r²SCAN+SOC single point with band energies, 2 runs (20 atoms, 6 k-points, bands at 4 k-points): 19 to 21 s each on 4 vCPUs (AMD EPYC).", "HSE06 single point with unfolded bands (120 atoms, 1 k-point, bands at 4 k-points): 43 min on 16 vCPUs (AMD EPYC).", "Together these used 13 vCPU-hours.", "Its runs, timed or not, include those on its pure end members."]}}